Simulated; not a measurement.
{"formula": "MgFe2Br8", "space_group": "C2/m", "property": "band gap", "method": {"name": "HSE06, without phonons or spin–orbit coupling", "program": "dft", "known_error": "In our tests on 44 magnetic insulators of 3d metals, HSE06 missed the measured gap, mostly an edge of absorption, by 0.7 eV on average, and was usually too wide."}, "notes": ["Whether the gap is direct is judged in the zone of the magnetic cell, which is twice as large as the crystal's primitive cell and folds its bands.", "Excitations within a partly filled d shell can absorb light far below this gap.", "The remaining notes are on the crystal's structure and ground state.", "r²SCAN+U+rVV10 can choose the wrong magnetic order, or give one to a crystal that really has none."], "caution": "The crystal's structure or ground state is in some doubt; see the notes after the results.", "values": {"band_gap_eV": 2.82, "gap_type": "indirect, but nearly direct", "least_direct_gap_eV": 2.85, "sizes_of_the_largest_moments_within_atomic_spheres_μB": {"Fe": 3.9, "Br": 0.18}}, "structure": {"cell": {"a": 13.39, "b": 7.876, "c": 6.335, "beta": 92.93}, "sites": [["Mg", "2a", 0, 0, 0], ["Fe", "4i", 0.1747, 0, 0.6222], ["Br", "4i", 0.1715, 0, 0.2479], ["Br", "4i", 0.3396, 0, 0.7394], ["Br", "8j", 0.0838, 0.2327, 0.7606]], "relaxed_in": "r²SCAN+U+rVV10 (U = 2.5 eV on Fe)", "starting_structure": "a calculated one from the Open Quantum Materials Database"}, "ground_state": {"method": "r²SCAN+U+rVV10", "program": "dft", "energy_above_hull_meV_per_atom": 52, "band_gap_eV": 2.09, "magnetic_order": "antiferromagnetic"}, "notes_on_the_results": {"notes": ["The remaining notes are on the crystal's structure and ground state.", "The crystal's relaxation moved far from the starting structure."]}, "run_times": {"this_property": ["HSE06 single point with band energies (22 atoms, 18 k-points, bands at 9 k-points, spin-polarised): 94 s on 32 vCPUs (Intel Xeon)."]}}